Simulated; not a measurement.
{"formula": "Cd3ZnSe4", "space_group": "P-43m", "property": "surface energy and band edges", "of": {"face": "(1 1 0)", "terminations": ["Se, with 2 Cd at 0.10 Å beneath it as cut", "CdZnSe2, with Se at 2.01 Å beneath it as cut"]}, "method": {"name": "r²SCAN+rVV10 on a slab, with HSE06 for the band edges that are marked so", "program": "dft", "known_error": "In our tests on ten faces, ionisation energies were on average 0.4 eV off in HSE06 and 0.8 in r²SCAN, and up to 1.1 and 1.7 too low (MgO), and seven faces' affinities 0.3 and 0.4 eV off on average, and up to 0.9 and 1.2; the surface energy is untested."}, "notes": ["The cut breaks 5.9 Cd–Se (2.64 Å) and 2.0 Zn–Se (2.46 Å) bonds per nm², for the two new faces together.", "The slab's two sides differ, so its energy and stress are their means, and any pair of numbers is in the order of the terminations.", "The slab is bare and stoichiometric. A learned potential (PET-OMat) chose its cut and starting positions, from which r²SCAN+rVV10 relaxed it, with its middle held. A reconstruction may have been missed.", "The remaining notes are on the crystal's structure and ground state.", "The gap in r²SCAN+rVV10 is typically 20 to 30% too narrow, by our tests."], "structure": {"cell": {"a": 5.984}, "sites": [["Cd", "3c", 0, 0.5, 0.5], ["Zn", "1a", 0, 0, 0], ["Se", "4e", 0.2376, 0.2376, 0.2376]], "relaxed_in": "r²SCAN+rVV10", "starting_structure": "a calculated one from the Materials Project", "slab": {"atoms": 40, "thickness_A": 21.2, "surface_cell": {"a": 5.98, "b": 8.46, "gamma": 90.0}}}, "values": {"mean_surface_energy_J_per_m2": 0.48, "ionisation_energy_eV": [5.97, 6.03], "electron_affinity_eV": [4.8, 4.86], "ionisation_energy_hse06_eV": [6.26, 6.32], "electron_affinity_hse06_eV": [4.56, 4.63], "mean_tensile_surface_stress_averaged_over_directions_N_per_m": 0.3, "outer_atoms_move_out_from_slab_middle_A": [{"Se": 0.16}, {"Cd": -0.48, "Zn": -0.53, "Se": 0.21}]}, "ground_state": {"method": "r²SCAN+rVV10", "program": "dft", "energy_above_hull_meV_per_atom": 9, "magnetic_order": "none"}, "run_times": {"this_property": ["The learned potential PET-OMat, first guess at the structure, which DFT may not use (8 atoms): 11 s on 4 vCPUs (Intel Xeon).", "The learned potential PET-OMat, screening and relaxations of candidate slabs, 3 runs (at most 128 atoms): from 34 s (1 face) to 3.4 min (9 faces) on 16 vCPUs, summing to 5.3 min.", "r²SCAN+rVV10 single point, 4 runs (cell with vacuum): from 23 s (32 atoms, 16 k-points) to 2.3 min (72 atoms, 8 k-points) on 16 vCPUs (AMD EPYC), summing to 4.5 min.", "r²SCAN+rVV10 single point, 8 runs: from 6 s (8 atoms, 72 k-points) to 77 s (40 atoms, 12 k-points, cell with vacuum) on 4 vCPUs, summing to 5.0 min.", "r²SCAN+rVV10 relaxation in a fixed cell, 3 runs (cell with vacuum): from 46 s (24 atoms, 6 k-points, 4 steps) to 76 s (40 atoms, 6 k-points, 4 steps) on 4 vCPUs, summing to 3.2 min.", "r²SCAN+rVV10 relaxation in a fixed cell, 2 runs (cell with vacuum): 14 s (32 atoms, 9 k-points, 2 steps) and 43 s (48 atoms, 3 k-points, 5 steps) on 16 vCPUs (AMD EPYC).", "r²SCAN+rVV10 single point with band energies, 2 runs (cell with vacuum): 40 s (32 atoms, 16 k-points, bands at 20 k-points) and 96 s (40 atoms, 12 k-points, bands at 22 k-points) on 16 vCPUs (AMD EPYC).", "r²SCAN+rVV10 single point with band energies, 2 runs (8 atoms, bands at 1 k-point): 6 s (32 k-points) and 7 s (5×5×5 k-mesh) on 4 vCPUs (AMD EPYC).", "HSE06 single point (8 atoms, 5×5×5 k-mesh): 16 s on 16 vCPUs (AMD EPYC).", "HSE06 single point, 2 runs (24 atoms, cell with vacuum): 5.8 min (9 k-points) and 9.3 min (6 k-points) on 16 vCPUs (AMD EPYC).", "Together these used 8.1 vCPU-hours.", "These runs were for 3 cuts of its faces together."]}}